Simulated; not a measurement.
{"formula": "K3In2As3", "space_group": "Cmce", "property": "electric field gradients and quadrupole couplings", "method": {"name": "r²SCAN+rVV10", "program": "dft", "known_error": "In our tests on 74 crystals, 83 quadrupole couplings of various elements lay typically 10% from the measured ones, and within 25% four times in five, though small ones can be far off."}, "notes": ["The gradients are for atoms at rest. Vzz is the tensor's principal value of largest size. A coupling is the size of eQVzz/h, for the isotope's tabulated quadrupole moment Q (Stone, IAEA, INDC(NDS)-0833, 2021). A site's number counts its element's sites in the structure's order.", "Spin–orbit coupling is left out, which can move the gradients at and beside In. In our tests it moved some heavy elements' by next to nothing, and Bi's in Bi₂Se₃ by over half.", "The remaining notes are on the crystal's structure and ground state.", "The gap in r²SCAN+rVV10 is typically 20 to 30% too narrow, by our tests."], "caution": "The crystal's structure or ground state is in some doubt; see the notes after the results.", "structure": {"cell": {"a": 19.758, "b": 6.766, "c": 14.759}, "sites": [["K", "8f", 0, 0.1541, 0.1393], ["K", "16g", 0.1573, 0.2278, 0.8246], ["In", "8d", 0.239, 0, 0], ["In", "8d", 0.4166, 0, 0], ["As", "8f", 0, 0.1655, 0.3814], ["As", "16g", 0.1741, 0.2259, 0.5988]], "relaxed_in": "r²SCAN+rVV10", "starting_structure": "a measured one from the Crystallography Open Database"}, "values": {"sites": {"K1": {"Vzz_1e21_V_per_m2": -2.43, "asymmetry": 0.5, "isotope": "39K", "quadrupole_coupling_size_MHz": 3.55, "highest_NQR_line_MHz": 1.85}, "K2": {"Vzz_1e21_V_per_m2": 1.22, "asymmetry": 0.77, "isotope": "39K", "quadrupole_coupling_size_MHz": 1.78, "highest_NQR_line_MHz": 0.976}, "In1": {"Vzz_1e21_V_per_m2": -3.08, "asymmetry": 0.23, "isotope": "115In", "quadrupole_coupling_size_MHz": 57.4, "highest_NQR_line_MHz": 9.53}, "In2": {"Vzz_1e21_V_per_m2": -7.87, "asymmetry": 0.74, "isotope": "115In", "quadrupole_coupling_size_MHz": 147, "highest_NQR_line_MHz": 23.4}, "As1": {"Vzz_1e21_V_per_m2": -15.7, "asymmetry": 0.36, "Vzz_axis": "at 83° to its shortest bond (to In)", "isotope": "75As", "quadrupole_coupling_size_MHz": 118, "highest_NQR_line_MHz": 60.4}, "As2": {"Vzz_1e21_V_per_m2": 5.96, "asymmetry": 0.73, "Vzz_axis": "at 28° to its shortest bond (to In)", "isotope": "75As", "quadrupole_coupling_size_MHz": 44.8, "highest_NQR_line_MHz": 24.3}}}, "ground_state": {"method": "r²SCAN+rVV10", "program": "dft", "energy_above_hull_meV_per_atom": 0, "magnetic_order": "none"}, "notes_on_the_results": {"notes": ["By Löwdin's projections, As1's p orbital along the axis of Vzz holds 1.65 electrons, and the two across it 1.29 each on average; As2's p orbital along the axis of Vzz holds 1.25 electrons, and the two across it 1.41 each on average. These counts move charge from anions to cations, so they compare only between sites with like neighbours, and to about 0.03 electron. In our tests such counts followed large changes of a gradient, but not always those of about 10%.", "The remaining notes are on the crystal's structure and ground state.", "Learned potentials relaxed some other structures of this formula and put them higher, and DFT didn't calculate them, so one may still be lower."]}, "run_times": {"this_property": ["r²SCAN+rVV10 single point with electric field gradients (32 atoms, 48 k-points): 29 s on 16 vCPUs (AMD EPYC).", "r²SCAN+rVV10 single point (32 atoms, 48 k-points): 55 s on 16 vCPUs (AMD EPYC).", "Together these used 22 vCPU-minutes."]}}